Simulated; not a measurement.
{"formula": "Pt2Au2Zn3", "space_group": "C2/m", "property": "Bader charges", "method": {"name": "r²SCAN, with Bader's analysis of the density", "program": "our DFT code", "known_error": "In our tests on over 100 crystals, our DFT code's and VASP's mean charges of an element differed by 0.01 e in the median, and by about 0.3 e at most, in perchlorates, where our DFT code's match a calculation with all the electrons."}, "notes": ["A Bader charge is not an oxidation state: in a salt it's usually smaller, and in an alloy it also counts how the atoms share the space.", "Our own script averages the atoms' charges, and gives any maximum of the density on a bond between two like atoms of a non-metal or metalloid to those atoms.", "Electrons between the atoms, as in an electride, count as an atom's unless the density has a maximum there.", "The values leave out spin–orbit coupling."], "structure": {"cell": {"a": 8.108, "b": 4.098, "c": 7.564, "beta": 116.27}, "sites": [["Pt", "4i", 0.2153, 0, 0.3694], ["Au", "4i", 0.2526, 0, 0.8656], ["Zn", "2a", 0, 0, 0], ["Zn", "4i", 0.494, 0, 0.2962]], "relaxed_in": "r²SCAN", "starting_structure": "a calculated one from the Alexandria database"}, "values": {"mean_charges_e": {"Pt": -0.57, "Au": -0.41, "Zn": 0.66}, "mean_basin_volumes_Å3": {"Pt": 19.9, "Au": 19.6, "Zn": 11.2}}, "ground_state": {"method": "r²SCAN", "program": "our DFT code", "energy_above_hull_meV_per_atom": 99, "magnetic_order": "none"}, "run_times": {"this_property": ["Our DFT code, r²SCAN single point with Bader charges (7 atoms, 720 k-points): 56 s on 4 vCPUs (Intel Xeon)."]}}